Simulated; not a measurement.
{"formula": "Nd12C6I17", "space_group": "C2/c", "property": "Bader charges", "method": {"name": "r²SCAN+rVV10, with Bader's analysis of the density", "program": "our DFT code", "known_error": "In our tests on ten compounds of lanthanides with 4f in the core, our DFT code's charge on the lanthanide was 0.03 to 0.08 e higher than VASP's, and no other element's differed by more."}, "notes": ["Sites are numbered by element in the order of the structure's list, and are given only where an element's atoms differ by 0.05 e or more.", "A Bader charge is not an oxidation state: in a salt it's usually smaller, and in an alloy it also counts how the atoms share the space.", "Our own script averages the atoms' charges, and gives any maximum of the density on a bond between two like atoms of a non-metal or metalloid to those atoms.", "The values leave out spin–orbit coupling.", "The remaining notes are on the crystal's structure and ground state.", "Nd is calculated as trivalent, with its 4f electrons held in the core, so their moment and levels are left out. Its PAW file is pslibrary's, regenerated with an added f projector that was set by agreement with VASP.", "Nd is really divalent in salts such as its diiodide, but is held trivalent here. So this crystal may really lie above a mixture that holds Nd²⁺.", "The ground state leaves out spin–orbit coupling, which may narrow or close its gap.", "r²SCAN+rVV10 can choose the wrong magnetic order, or give one to a crystal that really has none."], "caution": "The crystal's structure or ground state is in some doubt; see the notes after the results.", "values": {"mean_charges_e": {"Nd": 1.67, "C": -1.38, "I": -0.69}, "charges_of_unlike_sites_e": {"Nd1": 1.65, "Nd2": 1.68, "Nd3": 1.71, "Nd4": 1.61, "Nd5": 1.72, "Nd6": 1.66, "I1": -0.72, "I2": -0.73, "I3": -0.72, "I4": -0.67, "I5": -0.68, "I6": -0.71, "I7": -0.7, "I8": -0.67, "I9": -0.66}, "mean_basin_volumes_Å3": {"Nd": 20.9, "C": 16.0, "I": 47.9}}, "structure": {"cell": {"a": 19.674, "b": 12.458, "c": 19.076, "beta": 90.27}, "sites": [["Nd", "8f", 0.0034, 0.2901, 0.4794], ["Nd", "8f", 0.0422, 0.4921, 0.8715], ["Nd", "8f", 0.0477, 0.0248, 0.3462], ["Nd", "8f", 0.0751, 0.264, 0.211], ["Nd", "8f", 0.1444, 0.5003, 0.5496], ["Nd", "8f", 0.165, 0.2604, 0.383], ["C", "8f", 0.0333, 0.4995, 0.5115], ["C", "8f", 0.0446, 0.2104, 0.3471], ["C", "8f", 0.0443, 0.3223, 0.3499], ["I", "4a", 0, 0, 0], ["I", "8f", 0.0459, 0.2382, 0.8584], ["I", "8f", 0.1037, 0.4732, 0.7083], ["I", "8f", 0.1072, 0.005, 0.195], ["I", "8f", 0.15, 0.2474, 0.057], ["I", "8f", 0.1538, 0.2432, 0.5511], ["I", "8f", 0.1964, 0.0092, 0.3991], ["I", "8f", 0.2039, 0.4897, 0.8975], ["I", "8f", 0.2386, 0.2641, 0.244]], "relaxed_in": "r²SCAN+rVV10", "starting_structure": "a calculated one from the Materials Project"}, "ground_state": {"method": "r²SCAN+rVV10", "program": "our DFT code", "energy_above_hull_meV_per_atom": 0, "magnetic_order_without_4f_moments": "ferromagnetic", "kind_of_order_is_decided_in_this_method": false}, "notes_on_the_results": {"notes": ["The remaining notes are on the crystal's structure and ground state.", "The magnetic order is undecided, since a rougher run with opposed spins, which are slight within the atomic spheres, ended near or below parallel spins and wasn't followed up.", "In r²SCAN+rVV10, a gap as narrow as this crystal's is often half the real one, or less."]}, "run_times": {"this_property": ["Our DFT code, r²SCAN+rVV10 single point with Bader charges (70 atoms, 18 k-points, spin-polarised): 13 min on 16 vCPUs (Intel Xeon)."]}}